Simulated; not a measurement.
{"formula": "Bi2FeF8", "space_group": "C2/m", "property": "relaxed structure and formation energy", "method": {"name": "r²SCAN+U (U = 2.5 eV on Fe)", "program": "dft", "known_error": "On oxides and halides with a U in our tests, it missed measured formation enthalpies by 0.03 eV per atom and volumes by 1% on average. Its competing phases and elements may have used one too. Put on one zero, their energies agreed within 0.13 meV per atom in nine of ten, but about one magnetic run in fifty ended in another state."}, "notes": ["A learned potential took the relaxation's first steps, and DFT finished it. No distortion of lower symmetry was looked for, except any that an order of spins or orbitals brings, so the crystal may be unstable against one.", "The values with spin–orbit coupling rest on a further run, with no atom moved and the spins started along c. All the others leave it out. In our tests on four compounds of Pb, formation energies lay 0.12 eV per atom below measured enthalpies on average without the coupling, and 0.03 below with it.", "The hull is built from a list of measured and predicted phases of these elements, in the same method. Most of those were relaxed by a learned potential and then loosely by DFT, which in a few left the potential's cell as it was.", "The energies of the metals with a U, and of O₂, F₂ and Cl₂, each have a shift that is fitted to measured formation enthalpies.", "In our tests on fluorides of Cr and Co, the method favoured the metal's higher valence by about 0.2 eV per metal atom, which bears on the energy above the hull.", "A label such as F1 counts that element's sites, in the structure's order.", "The formation energy is relative to rhombohedral Bi, Fe's fitted energy and F₂'s fitted energy.", "Our list of phases has no other structure of this formula, so none was compared.", "Its gap is called direct or indirect in the zone of the magnetic cell, which is twice as large as the crystal's primitive cell and folds its bands.", "In our tests on five chlorides and bromides, the gap in r²SCAN with a U was up to 1.5 eV too narrow. We have tested no fluoride, whose gap may be several eV too narrow.", "With spin–orbit coupling a gap in r²SCAN+U is usually too narrow, so it needn't be nearer the real one than the gap without.", "r²SCAN+U can choose the wrong magnetic order, or give one to a crystal that really has none."], "caution": "Some of these results are doubtful; see the notes after them.", "values": {"formation_energy_eV_per_atom": -2.579, "energy_above_hull_meV_per_atom": 24, "band_gap_eV": 2.68, "gap_is_direct": true, "least_direct_gap_eV": 2.68, "density_g_per_cm3": 6.47, "volume_Å3_per_atom": 14.61, "magnetic_order": "antiferromagnetic", "kind_of_order_is_decided_in_this_method": true, "net_moment_μB_per_formula_unit": 0.0, "formation_energy_with_spin_orbit_eV_per_atom": -2.469, "band_gap_with_spin_orbit_eV": 2.03, "dimensions_of_bonding": 3, "is_polar": false, "nearest_neighbours_Å": {"Fe–F": 1.99, "Bi–F": 2.15}, "neighbours": {"Bi": "8 F at 2.15 to 2.68 Å [distorted BiF₈ triangular dodecahedron]", "Fe": "6 F (2 at 1.99 and 4 at 2.10 Å) [FeF₆ octahedron, angles 83 to 97°]", "F1": "1 Fe at 1.99 Å and 1 Bi at 2.15 Å (Fe–F–Bi 160°)", "F2": "3 Bi (1 at 2.29, 1 at 2.49 and 1 at 2.68 Å)", "F3": "1 Fe at 2.10 Å and 2 Bi at 2.31 and 2.47 Å"}, "shortest_distances_of_other_pairs_Å": {"Bi–Fe": 3.61, "Bi–Bi": 3.96}, "lowest_mixture_of_other_formulas": [{"formula": "BiF3", "space_group": "Pnma", "share_of_atoms": 0.727, "formation_energy_eV_per_atom": -2.628, "structure_is_from": "the Materials Project"}, {"formula": "FeF2", "space_group": "P4_2/mnm", "share_of_atoms": 0.273, "formation_energy_eV_per_atom": -2.537, "structure_is_from": "the Materials Project"}], "energy_above_that_mixture_meV_per_atom": 24}, "structure": {"cell": {"a": 9.916, "b": 7.324, "c": 4.689, "beta": 109.29}, "sites": [["Bi", "4i", 0.3233, 0, 0.6447], ["Fe", "2a", 0, 0, 0], ["F", "4i", 0.1291, 0, 0.7529], ["F", "4i", 0.411, 0, 0.1625], ["F", "8j", 0.1485, 0.1898, 0.2637]], "relaxed_in": "r²SCAN+U (U = 2.5 eV on Fe)", "before_relaxation": {"source": "a guess, made by putting other elements into another crystal's structure, and relaxing or resizing it with learned potentials", "space_group": "C2/m", "cell": {"a": 9.866, "b": 7.281, "c": 4.675, "beta": 109.68}, "sites": [["Bi", "4i", 0.3236, 0, 0.6392], ["Fe", "2a", 0, 0, 0], ["F", "4i", 0.126, 0, 0.7521], ["F", "4i", 0.4125, 0, 0.1679], ["F", "8j", 0.149, 0.1886, 0.2624]]}}, "notes_on_the_results": {"notes": ["The lowest orders that were compared lie within 1 meV per magnetic atom of each other, so in this method the crystal would order only below about 10 K, if at all, unless other pairs of spins couple more strongly.", "Through its 8 F, Bi shares edges with 4 Bi and 1 Fe, and corners with 2 Bi and 3 Fe. Through its 6 F, Fe shares edges with 2 Bi, and corners with 6 Bi.", "The relaxed crystal is itself among the listed phases, one built by analogy with a form of FeSb₂F₈.", "Occupations of the d shells' natural orbitals, out of 1 for each spin, with U = 2.5 eV on Fe: Fe, majority 1.00 × 3, 0.99 × 2 and minority 0.99, 0.09, 0.06, 0.03 × 2.", "The electrons with a U may settle in several states, and this is the lowest that a search found in this cell."]}, "run_times": {"relaxation_and_ground_state": ["The learned potential PET-OMat, first guess at the structure, which DFT may not use (11 atoms): 8 s on 4 vCPUs (AMD EPYC).", "r²SCAN+U single point, 13 runs: from 6 s (11 atoms, 36 k-points, light settings) to 19 s (22 atoms, 24 k-points, spin-polarised, light settings) on 4 vCPUs (AMD EPYC), summing to 2.7 min.", "r²SCAN+U single point, 5 runs (spin-polarised): from 6 s (22 atoms, 24 k-points, light settings) to 28 s (22 atoms, 128 k-points) on 16 vCPUs (AMD EPYC), summing to 75 s.", "r²SCAN+U search for the lowest filling of the orbitals, 2 runs (spin-polarised, light settings): 12 s (22 atoms, 9 k-points) and 24 s (11 atoms, 18 k-points) on 4 vCPUs (AMD EPYC).", "r²SCAN+U relaxation (11 atoms, 60 k-points, spin-polarised, 7 steps): 17 s on 16 vCPUs (AMD EPYC).", "r²SCAN+U single point with band energies, 4 runs (22 atoms, spin-polarised): from 10 s (30 k-points, bands at 14 k-points) to 32 s (128 k-points, bands at 77 k-points) on 16 vCPUs (AMD EPYC), summing to 85 s.", "r²SCAN+U+SOC single point with band energies, 2 runs (22 atoms, 30 k-points): 2.6 min (bands at 14 k-points) and 14 min (with a search for the band edges over many further k-points) on 16 vCPUs (AMD EPYC).", "Together these used 5.5 vCPU-hours."]}}